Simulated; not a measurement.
{"formula": "Sc5PSe5", "space_group": "C2/m", "property": "electric field gradients and quadrupole couplings", "method": {"name": "r²SCAN", "program": "dft", "known_error": "In our tests on 74 crystals, 83 quadrupole couplings of various elements lay typically 10% from the measured ones, and within 25% four times in five, though small ones can be far off."}, "notes": ["The gradients are for atoms at rest. Vzz is the tensor's principal value of largest size. A coupling is the size of eQVzz/h, for the isotope's tabulated quadrupole moment Q (Stone, IAEA, INDC(NDS)-0833, 2021). A site's number counts its element's sites in the structure's order."], "caution": "Some of these results are doubtful; see the notes after them.", "values": {"sites": {"Sc1": {"Vzz_1e21_V_per_m2": -1.78, "asymmetry": 0.21, "Vzz_axis": "along b (towards a neighbouring P)", "isotope": "45Sc", "quadrupole_coupling_size_MHz": 9.45, "highest_NQR_line_MHz": 2.02}, "Sc2": {"Vzz_1e21_V_per_m2": -1.1, "asymmetry": 0.49, "Vzz_axis": "along its bonds to P and Se", "isotope": "45Sc", "quadrupole_coupling_size_MHz": 5.84, "highest_NQR_line_MHz": 1.22}, "Sc3": {"Vzz_1e21_V_per_m2": 1.79, "asymmetry": 0.71, "Vzz_axis": "along b (towards a neighbouring Se)", "isotope": "45Sc", "quadrupole_coupling_size_MHz": 9.53, "highest_NQR_line_MHz": 1.93}, "P": {"Vzz_1e21_V_per_m2": 1.4, "asymmetry": 0.2}, "Se1": {"Vzz_1e21_V_per_m2": -7.62, "asymmetry": 0.3}, "Se2": {"Vzz_1e21_V_per_m2": -3.63, "asymmetry": 0.19}, "Se3": {"Vzz_1e21_V_per_m2": -3.07, "asymmetry": 0.5}}}, "structure": {"cell": {"a": 12.124, "b": 5.411, "c": 7.622, "beta": 108.44}, "sites": [["Sc", "2a", 0, 0, 0], ["Sc", "4i", 0.341, 0, 0.6744], ["Sc", "4i", 0.3429, 0, 0.1675], ["P", "2b", 0, 0.5, 0], ["Se", "2d", 0, 0.5, 0.5], ["Se", "4i", 0.1687, 0, 0.8342], ["Se", "4i", 0.1703, 0, 0.3339]], "relaxed_in": "r²SCAN", "starting_structure": "a calculated one from the Alexandria database"}, "ground_state": {"method": "r²SCAN", "program": "dft", "energy_above_hull_meV_per_atom": 4, "magnetic_order": "none"}, "notes_on_the_results": {"notes": ["At P, Se1, Se2 and Se3, a coarser mesh of k-points may change the gradient by up to a quarter, or by 0.04 × 10²¹ V/m² where it is small."]}, "run_times": {"this_property": ["r²SCAN single point with electric field gradients, 2 runs (11 atoms): 13 s (432 k-points) and 26 s (972 k-points) on 16 vCPUs (AMD EPYC)."]}}